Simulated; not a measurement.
{"property": "formation energy and charge levels of a defect in a 2D semiconductor or insulator", "host": "monolayer MoS₂ (2H) under 4% biaxial tension", "formula": "MoS2", "defect": "the atoms of NH on a site of S", "symbol": "NH_S", "series": ["Groups on a site of S, in monolayer MoS₂ under 4% biaxial tension, with what is put in changing", "NH_S in monolayer MoS₂, with the biaxial strain changing"], "method": "Plane-wave PAW DFT in our DFT code, on a free-standing monolayer that repeats only in its plane, with no symmetry and no vibrations. r²SCAN+rVV10 made 69 rough relaxations in a cell of 48 sites at one k-point, from different sites, remade bonds, random moves and net spins, and from the lowest neutral shapes among 120 relaxations in a learned potential. The search had no starts from the learned potential PET-MAD. In 3,051 other cases its starts gave a neutral form over 0.1 eV (4% of a typical gap) below the other first starts' in 1.0%, and such a form of another defect in 2.4%. That test covered only neutral states. r²SCAN+rVV10 relaxed the lowest few at each charge in the main cell of 108 sites at Γ, and HSE06, which has no dispersion here, relaxed the lowest few of those, and each charge's shape at the next. r²SCAN+rVV10 also tried HSE06's lowest. rev-vdW-DF2 relaxed only r²SCAN+rVV10's lowest, or failing that HSE06's. Each of these three functionals has its own lattice, which is strained and held. Forces were brought under 0.025 eV/Å. The charges from −2 to +2 were tried. The screened hybrid is a single point on HSE06's structure. It is r²SCAN with a share of exact exchange that follows the sheet's calculated screening, from 5% at short range to 100% at long range. Spin–orbit coupling is only in the values that name it, which are single points with any moment along the normal. Each listed charge's lowest state in the main cell was tested by our DFT code's search for lower electronic states. A charged cell is corrected to a lone defect by our own form of the dielectric-slab correction (after Komsa and others, Phys. Rev. X 4, 031044), with r²SCAN+rVV10's static polarisabilities and the far atoms' potentials.", "lab_check_and_known_error": "This kind missed its lab check for levels, sites and ionisation energies, and passed it for the type of doping. The levels were measured by tunnelling in Mo and W dichalcogenides on substrates, while these sheets are free, and are themselves uncertain by 0.1 to 0.35 eV. With spin–orbit shifts added, HSE06's one-electron levels missed 21 measured depths by 0.30 eV on average (14% of the gap, against a mark of 10%), mostly by being shallower, and ordered 87% of clearly different pairs rightly. Its charge transition levels missed 12 by 0.29 eV (15%), the screened hybrid's by 0.27 (14%), and both ordered only 55% rightly. HSE06 had the measured type of doping in 24 of 26 cases, and the site, shape or spin in 10 of 14, some of them measured on thicker crystals, and two hosts' ionisation energies missed by 3% on average. Before doubtful measurements were set aside those were 25 of 29, 10 of 15 and, for three hosts, 6%. No formation energy was checked against a measurement. In r²SCAN+rVV10, and mostly in Mo and W dichalcogenides, a cell about twice as large moved formation energies and levels by 0.02 eV on average (under 1% of the mean energy or gap), though a shallow carrier's can move by 0.2. In that functional VASP repeated 49 formation energies to 0.02 eV on average (0.7% of their mean size), and 99 levels to under 0.01 eV (0.3% of the gap). In 59 cases from across this kind, a search with three times the starts found an HSE06 state that was over 0.1 eV lower (4% of a typical gap) at 10 of 195 charges, by up to 0.85 eV, though at none in a Mo or W dichalcogenide.", "definitions": "A defect counts as named while its guests stay near their sites and no other atom leaves its own by most of a bond. Other defects of the same atoms, such as swaps, weren't searched in full. Charge transition levels are thermodynamic, between the lowest shapes and spins found at each charge, and include the weakly screened energy of charging a sheet in vacuum. Of the band gaps, only the screened hybrid's and G₀W₀'s have that energy too, so a level just beyond another method's edge (a negative depth) can be inside a free sheet's gap. The screened hybrid's depths can be a few tenths of an eV too large, as its gap is mostly wider than G₀W₀'s and lacks spin–orbit coupling. A substrate or a dielectric would narrow the gap, and make donors and acceptors shallower. A carrier spreads over the cell if its mean weight on the outer half of the atoms is over 60% of that on all. A charge that is only such a carrier isn't counted, and a method that doesn't hold a charge has no value for its levels. A defect that is positive at mid-gap acts as a donor, and one that is negative as an acceptor, while a neutral one may still be a deep trap. There two charges are given where a level lies within 0.1 eV, and a neutral defect's spread carrier counts as given up. The screening length is 2π times the in-plane polarisability. One-electron levels are Kohn–Sham eigenvalues above that method's valence band, aligned by the far atoms with no charge correction. They're among the ten bands on either side of the last filled one, less those that spread over the cell. Without spin or spin–orbit coupling each holds two electrons. HSE06's solid reservoirs have r²SCAN+rVV10's cells, which are scaled to its own minimum unless they hold layers, chains or molecules. In a limit that is rich in one of the host's elements, the monolayer sets the other's, and no further compound is considered. A method in which the monolayer is unstable against its elements has no such limits. Heights count from the bent sheet, and nearest atoms are in Å from the defect's middle, with z along the normal. Moments are Hirshfeld's. A small v is a vacancy.", "notes": ["In r²SCAN+rVV10 the level to the charge +2 lies well inside the valence band, and isn't listed.", "At the charge +1, r²SCAN+rVV10 didn't hold a further hole at the defect.", "At the charge -1, r²SCAN+rVV10 didn't hold a further electron at the defect.", "At the charge -2, r²SCAN+rVV10 didn't hold a further electron at the defect."], "host_values": {"lattice_constants_Å": {"HSE06": [3.276], "r²SCAN+rVV10": [3.299], "rev-vdW-DF2": [3.297]}, "bonds_in_HSE06_Å": {"Mo–S": [2.42]}, "band_gap_eV": {"HSE06": 1.29, "screened hybrid": 1.76, "r²SCAN+rVV10": 0.88, "rev-vdW-DF2": 0.9, "r²SCAN+rVV10 with spin–orbit coupling": 0.88}, "valence_band_from_the_vacuum_eV": {"HSE06": -6.16, "screened hybrid": -6.36, "r²SCAN+rVV10": -5.9, "rev-vdW-DF2": -5.94, "r²SCAN+rVV10 with spin–orbit coupling": -5.9}, "static_screening_length_in_r²SCAN+rVV10_Å": 46.4, "formation_energy_eV_per_formula_unit": {"HSE06": -2.77, "r²SCAN+rVV10": -2.63, "rev-vdW-DF2": -2.54}}, "formation_energy_when_neutral_eV": {"from N₂ gas, H₂ gas and α-S": {"HSE06": 0.65, "r²SCAN+rVV10": 0.45, "rev-vdW-DF2": 0.47}, "on the two limits": "They are lower bounds, since a guest's own compounds with the host's elements may form first, which can raise them by several eV.", "Mo-rich, with N from N₂ gas and H from H₂ gas": {"HSE06": -0.74, "r²SCAN+rVV10": -0.86, "rev-vdW-DF2": -0.8}, "S-rich, with N from N₂ gas and H from H₂ gas": {"HSE06": 0.65, "r²SCAN+rVV10": 0.45, "rev-vdW-DF2": 0.47}}, "charge_with_the_Fermi_level_at_mid_gap": {"HSE06": "0", "screened hybrid": "0", "r²SCAN+rVV10": "0", "rev-vdW-DF2": "0"}, "charges_stable_within_the_gap": {"HSE06": [0], "screened hybrid": [0]}, "charge_transition_levels": [], "agreement_of_the_methods": "HSE06, r²SCAN+rVV10 and rev-vdW-DF2 agree on the sign of the formation energy from the elements, and span 0.20 eV, or 31% of the largest. HSE06, screened hybrid, r²SCAN+rVV10 and rev-vdW-DF2 agree on its charge at mid-gap.", "states": [{"charge": 0, "method": "HSE06", "net_spin_μB": 0, "structure": "One N lies 0.48 Å inwards from a site of S, with 1 H at 1.01 Å and 3 Mo at 2.11 Å. One H lies 0.54 Å outwards from a site of S, with 1 N at 1.01 Å.", "Bader_charges_e": ["N -1.28", "H +0.41"], "one_electron_levels_in_the_gap_eV": {"HSE06": [], "r²SCAN+rVV10 with spin–orbit coupling": []}, "nearest_atoms": ["N 0.00 0.00 0.99", "H 0.00 0.00 2.00", "Mo 0.00 -1.82 -0.07", "Mo 1.58 0.91 -0.07", "Mo -1.58 0.91 -0.07", "S 0.00 0.00 -1.66", "S 1.61 2.78 1.48", "S -3.21 0.00 1.47", "S -1.61 -2.78 1.47", "S -1.61 2.78 1.47", "S 1.61 -2.78 1.48", "S 3.21 0.00 1.48"]}], "lowest_neutral_shapes_of_the_search": [{"method": "r²SCAN+rVV10, roughly, in the small cell", "above_the_lowest_eV": 0.0, "net_spin_μB": 0, "structure": "One N lies 0.48 Å inwards from a site of S, with 1 H at 1.02 Å and 3 Mo at 2.13 Å. One H lies 0.54 Å outwards from a site of S, with 1 N at 1.02 Å."}, {"method": "r²SCAN+rVV10, roughly, in the small cell", "above_the_lowest_eV": 2.14, "net_spin_μB": 0, "structure": "One N lies 0.53 Å inwards from a site of S, with 3 Mo at 1.99, 2.04 and 2.06 Å. One H lies 1.27 Å beyond the sheet's outer plane of atoms, in line with a site of S along the normal, with 1 S at 1.36 Å."}, {"method": "r²SCAN+rVV10, roughly, in the small cell", "above_the_lowest_eV": 2.38, "net_spin_μB": 0, "structure": "One N lies 0.53 Å inwards from a site of S, with 3 Mo at 2.04 Å. One H lies 0.15 Å from the sheet's middle plane, in a hollow, with 3 Mo at 1.87 (×2) and 1.89 Å."}], "run_times": ["r²SCAN+rVV10 single point in our DFT code (48 atoms): 20 s on 4 vCPUs (AMD EPYC).", "r²SCAN+rVV10 rough relaxations of the search, up to eight in turn, in our DFT code, 15 runs (49 atoms): 28 to 881 s each on 4 vCPUs (AMD EPYC 9755).", "relaxations with a learned potential, and not DFT (49 atoms): 6 s on one shared H100.", "r²SCAN+rVV10 single point in our DFT code, 3 runs (108 to 109 atoms): 31 to 81 s each on 16 vCPUs (AMD EPYC, AMD EPYC 9755).", "r²SCAN+rVV10 relaxation in our DFT code, 7 runs (109 atoms): 98 to 325 s each on 16 vCPUs (AMD EPYC 9755, Intel Xeon 6975P-C).", "HSE06 single point in our DFT code (108 atoms): 15 s on one H200.", "HSE06 relaxation in our DFT code (109 atoms): 22 s on one H100.", "HSE06 search for a lower electronic state in our DFT code (109 atoms): 65 s on one H100.", "r²SCAN+rVV10 search for a lower electronic state in our DFT code (109 atoms): 504 s on 16 vCPUs (Intel Xeon 6975P-C).", "screened hybrid single point in our DFT code (108 atoms): 25 s on one H200.", "screened hybrid single point with a search for a lower electronic state in our DFT code (109 atoms): 46 s on one H100.", "rev-vdW-DF2 single point in our DFT code (108 atoms): 54 s on 16 vCPUs (Intel Xeon).", "rev-vdW-DF2 relaxation with a search for a lower electronic state in our DFT code (109 atoms): 161 s on 16 vCPUs (AMD EPYC 9755).", "r²SCAN+rVV10 spin–orbit single point in our DFT code (108 atoms): 10 s on one H200.", "r²SCAN+rVV10 spin–orbit single point with a search for a lower electronic state in our DFT code (109 atoms): 20 s on one H100."]}